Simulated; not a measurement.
{"series": "On the fivefold site of the (01-12) face of a trifluoride of corner-sharing octahedra, a metal atom takes 2 Br in exchange for the surface's halide", "what_changes": "the compound", "about": "These values are gathered from the members' own records, and the series may have further members that aren't given here. A pair of members is compared in the methods that have both. The methods disagree on it if two put it in opposite orders, each by more than any stated margin, and it's otherwise too close to tell if one is within that margin. Signs are counted likewise. A percentage is null where the mean size is within the margin. Agreement between methods doesn't show that they're right.", "quantities": [{"quantity": "the energy to take up the last ligand from its acid, in eV", "methods_and_checks": ["A model of a step in thermal atomic layer etching. Materials and reagents are varied systematically, so this pair needn't be a known or workable etch. Each value is the energy of its equation's right side less the left, so a large positive one is a very unfavourable step. What isn't in square brackets is a gas. Each gas is the one written molecule, though some would condense or form dimers, as those of Al and Ga do strongly. Plane-wave PAW DFT, with no zero-point terms. Learned potentials proposed the structures, r²SCAN+rVV10 converged them, and any other method is a single point on those. RPBE has no dispersion term, so can put a state that dispersion binds, as it does a large adsorbed molecule, far too high. This sort missed our check against the temperatures at which chlorosilanes and TiCl₄ begin to etch fluoride powders, which tests only an order. Over 17 cases, the energy of an atom's whole removal from one flat face in r²SCAN+rVV10 put 28 of 38 like pairs (74%) in the measured order, where the mark was 75% and chance gives 50%. Those cases rest on seven slabs, and no other ligand or sort of surface was tested. With two or more ligands on the atom, one search alone can miss a far lower form. "], "members": [{"member": "AlF₃", "note": "[Al with 1 Br] + HBr → [Al with 2 Br] + HF. With 1 Br, 1 of the surface's own F has gone to a new site, and that state's energy includes this, on which the methods can differ much. By a learned potential, the surface with 2 Br on its Al atom and 2 F fewer is metastable by about 1.0 eV.", "r²SCAN+rVV10": 0.57, "HSE06-D3(BJ)": 0.46, "rev-vdW-DF2": 0.61, "RPBE": 0.91, "ωB97M-V": 0.53}, {"member": "GaF₃", "note": "[Ga with 1 Br] + HBr → [Ga with 2 Br] + HF. By a learned potential, the surface with 2 Br on its Ga atom and 2 F fewer is metastable by about 0.8 eV.", "r²SCAN+rVV10": 0.16, "HSE06-D3(BJ)": 0.12, "rev-vdW-DF2": 0.14, "RPBE": 0.56, "ωB97M-V": 0.17}], "agreement": {"margin": 0.03, "all methods but RPBE": {"on_each_member's_sign": {"agree": 2, "disagree": 0}, "on_each_pair's_order": {"agree": 1, "disagree": 0}}, "all methods": {"on_each_member's_sign": {"agree": 2, "disagree": 0}, "on_each_pair's_order": {"agree": 1, "disagree": 0}}, "HSE06-D3(BJ) against r²SCAN+rVV10": {"on_each_member's_sign": {"agree": 2, "disagree": 0}, "on_each_pair's_order": {"agree": 1, "disagree": 0}, "mean_difference": -0.075, "mean_absolute_difference_as_percent_of_the_mean_size": 20.5, "mean_absolute_difference_in_changes_between_members_as_percent_of_their_mean_size": 17.1}, "rev-vdW-DF2 against r²SCAN+rVV10": {"on_each_member's_sign": {"agree": 2, "disagree": 0}, "on_each_pair's_order": {"agree": 1, "disagree": 0}, "mean_difference": 0.01, "mean_absolute_difference_as_percent_of_the_mean_size": 8.2, "mean_absolute_difference_in_changes_between_members_as_percent_of_their_mean_size": 14.6}, "ωB97M-V against r²SCAN+rVV10": {"on_each_member's_sign": {"agree": 2, "disagree": 0}, "on_each_pair's_order": {"agree": 1, "disagree": 0}, "mean_difference": -0.015, "mean_absolute_difference_as_percent_of_the_mean_size": 6.8, "mean_absolute_difference_in_changes_between_members_as_percent_of_their_mean_size": 12.2}, "RPBE against r²SCAN+rVV10": {"on_each_member's_sign": {"agree": 2, "disagree": 0}, "on_each_pair's_order": {"agree": 1, "disagree": 0}, "mean_difference": 0.37, "mean_absolute_difference_as_percent_of_the_mean_size": 101.4, "mean_absolute_difference_in_changes_between_members_as_percent_of_their_mean_size": 14.6}}}, {"quantity": "the energy for the atom to leave with its ligands, in eV", "methods_and_checks": ["A model of a step in thermal atomic layer etching. Materials and reagents are varied systematically, so this pair needn't be a known or workable etch. Each value is the energy of its equation's right side less the left, so a large positive one is a very unfavourable step. What isn't in square brackets is a gas. Each gas is the one written molecule, though some would condense or form dimers, as those of Al and Ga do strongly. Plane-wave PAW DFT, with no zero-point terms. Learned potentials proposed the structures, r²SCAN+rVV10 converged them, and any other method is a single point on those. RPBE has no dispersion term, so can put a state that dispersion binds, as it does a large adsorbed molecule, far too high. This sort missed our check against the temperatures at which chlorosilanes and TiCl₄ begin to etch fluoride powders, which tests only an order. Over 17 cases, the energy of an atom's whole removal from one flat face in r²SCAN+rVV10 put 28 of 38 like pairs (74%) in the measured order, where the mark was 75% and chance gives 50%. Those cases rest on seven slabs, and no other ligand or sort of surface was tested. With two or more ligands on the atom, one search alone can miss a far lower form. "], "members": [{"member": "AlF₃", "note": "[Al with 2 Br] → [vacancy] + AlFBr₂. By a learned potential, the surface with 2 Br on its Al atom and 2 F fewer is metastable by about 1.0 eV. In r²SCAN+rVV10 the vacancy can heal by 0.7 eV.", "r²SCAN+rVV10": 4.51, "HSE06-D3(BJ)": 4.08, "rev-vdW-DF2": 3.62, "RPBE": 1.48, "ωB97M-V": 4.38}, {"member": "GaF₃", "note": "[Ga with 2 Br] → [vacancy] + GaFBr₂. By a learned potential, the surface with 2 Br on its Ga atom and 2 F fewer is metastable by about 0.8 eV. In r²SCAN+rVV10 the vacancy can heal by 1.1 eV.", "r²SCAN+rVV10": 3.75, "HSE06-D3(BJ)": 3.2, "rev-vdW-DF2": 2.79, "RPBE": 0.66, "ωB97M-V": 3.54}], "agreement": {"margin": 0.03, "all methods but RPBE": {"on_each_member's_sign": {"agree": 2, "disagree": 0}, "on_each_pair's_order": {"agree": 1, "disagree": 0}}, "all methods": {"on_each_member's_sign": {"agree": 2, "disagree": 0}, "on_each_pair's_order": {"agree": 1, "disagree": 0}}, "HSE06-D3(BJ) against r²SCAN+rVV10": {"on_each_member's_sign": {"agree": 2, "disagree": 0}, "on_each_pair's_order": {"agree": 1, "disagree": 0}, "mean_difference": -0.49, "mean_absolute_difference_as_percent_of_the_mean_size": 11.9, "mean_absolute_difference_in_changes_between_members_as_percent_of_their_mean_size": 15.8}, "rev-vdW-DF2 against r²SCAN+rVV10": {"on_each_member's_sign": {"agree": 2, "disagree": 0}, "on_each_pair's_order": {"agree": 1, "disagree": 0}, "mean_difference": -0.925, "mean_absolute_difference_as_percent_of_the_mean_size": 22.4, "mean_absolute_difference_in_changes_between_members_as_percent_of_their_mean_size": 9.2}, "ωB97M-V against r²SCAN+rVV10": {"on_each_member's_sign": {"agree": 2, "disagree": 0}, "on_each_pair's_order": {"agree": 1, "disagree": 0}, "mean_difference": -0.17, "mean_absolute_difference_as_percent_of_the_mean_size": 4.1, "mean_absolute_difference_in_changes_between_members_as_percent_of_their_mean_size": 10.5}, "RPBE against r²SCAN+rVV10": {"on_each_member's_sign": {"agree": 2, "disagree": 0}, "on_each_pair's_order": {"agree": 1, "disagree": 0}, "mean_difference": -3.06, "mean_absolute_difference_as_percent_of_the_mean_size": 74.1, "mean_absolute_difference_in_changes_between_members_as_percent_of_their_mean_size": 7.9}}}, {"quantity": "the energy of the whole removal from this site, in eV", "methods_and_checks": ["A model of a step in thermal atomic layer etching. Materials and reagents are varied systematically, so this pair needn't be a known or workable etch. Each value is the energy of its equation's right side less the left, so a large positive one is a very unfavourable step. What isn't in square brackets is a gas. Each gas is the one written molecule, though some would condense or form dimers, as those of Al and Ga do strongly. Plane-wave PAW DFT, with no zero-point terms. Learned potentials proposed the structures, r²SCAN+rVV10 converged them, and any other method is a single point on those. RPBE has no dispersion term, so can put a state that dispersion binds, as it does a large adsorbed molecule, far too high. This sort missed our check against the temperatures at which chlorosilanes and TiCl₄ begin to etch fluoride powders, which tests only an order. Over 17 cases, the energy of an atom's whole removal from one flat face in r²SCAN+rVV10 put 28 of 38 like pairs (74%) in the measured order, where the mark was 75% and chance gives 50%. Those cases rest on seven slabs, and no other ligand or sort of surface was tested. With two or more ligands on the atom, one search alone can miss a far lower form. "], "members": [{"member": "AlF₃", "note": "[surface] + 2 HBr → [vacancy] + AlFBr₂ + 2 HF. In r²SCAN+rVV10 the vacancy can heal by 0.7 eV.", "r²SCAN+rVV10": 6.13, "HSE06-D3(BJ)": 5.5, "rev-vdW-DF2": 5.25, "RPBE": 3.63, "ωB97M-V": 5.9}, {"member": "GaF₃", "note": "[surface] + 2 HBr → [vacancy] + GaFBr₂ + 2 HF. In r²SCAN+rVV10 the vacancy can heal by 1.1 eV.", "r²SCAN+rVV10": 3.67, "HSE06-D3(BJ)": 3.0, "rev-vdW-DF2": 2.67, "RPBE": 1.23, "ωB97M-V": 3.45}], "agreement": {"margin": 0.03, "all methods but RPBE": {"on_each_member's_sign": {"agree": 2, "disagree": 0}, "on_each_pair's_order": {"agree": 1, "disagree": 0}}, "all methods": {"on_each_member's_sign": {"agree": 2, "disagree": 0}, "on_each_pair's_order": {"agree": 1, "disagree": 0}}, "HSE06-D3(BJ) against r²SCAN+rVV10": {"on_each_member's_sign": {"agree": 2, "disagree": 0}, "on_each_pair's_order": {"agree": 1, "disagree": 0}, "mean_difference": -0.65, "mean_absolute_difference_as_percent_of_the_mean_size": 13.3, "mean_absolute_difference_in_changes_between_members_as_percent_of_their_mean_size": 1.6}, "rev-vdW-DF2 against r²SCAN+rVV10": {"on_each_member's_sign": {"agree": 2, "disagree": 0}, "on_each_pair's_order": {"agree": 1, "disagree": 0}, "mean_difference": -0.94, "mean_absolute_difference_as_percent_of_the_mean_size": 19.2, "mean_absolute_difference_in_changes_between_members_as_percent_of_their_mean_size": 4.9}, "ωB97M-V against r²SCAN+rVV10": {"on_each_member's_sign": {"agree": 2, "disagree": 0}, "on_each_pair's_order": {"agree": 1, "disagree": 0}, "mean_difference": -0.225, "mean_absolute_difference_as_percent_of_the_mean_size": 4.6, "mean_absolute_difference_in_changes_between_members_as_percent_of_their_mean_size": 0.4}, "RPBE against r²SCAN+rVV10": {"on_each_member's_sign": {"agree": 2, "disagree": 0}, "on_each_pair's_order": {"agree": 1, "disagree": 0}, "mean_difference": -2.47, "mean_absolute_difference_as_percent_of_the_mean_size": 50.4, "mean_absolute_difference_in_changes_between_members_as_percent_of_their_mean_size": 2.4}}}, {"quantity": "the energy of the whole removal from the bulk crystal, in eV", "methods_and_checks": ["A model of a step in thermal atomic layer etching. Materials and reagents are varied systematically, so this pair needn't be a known or workable etch. Each value is the energy of its equation's right side less the left, so a large positive one is a very unfavourable step. What isn't in square brackets is a gas. Each gas is the one written molecule, though some would condense or form dimers, as those of Al and Ga do strongly. Plane-wave PAW DFT, with no zero-point terms. Learned potentials proposed the structures, r²SCAN+rVV10 converged them, and any other method is a single point on those. RPBE has no dispersion term, so can put a state that dispersion binds, as it does a large adsorbed molecule, far too high. This sort missed our check against the temperatures at which chlorosilanes and TiCl₄ begin to etch fluoride powders, which tests only an order. Over 17 cases, the energy of an atom's whole removal from one flat face in r²SCAN+rVV10 put 28 of 38 like pairs (74%) in the measured order, where the mark was 75% and chance gives 50%. Those cases rest on seven slabs, and no other ligand or sort of surface was tested. With two or more ligands on the atom, one search alone can miss a far lower form. "], "members": [{"member": "AlF₃", "note": "[Al's share of the crystal] + 2 HBr → AlFBr₂ + 2 HF.", "r²SCAN+rVV10": 3.87, "HSE06-D3(BJ)": 3.41, "rev-vdW-DF2": 3.32, "RPBE": 2.2, "ωB97M-V": 3.69}, {"member": "GaF₃", "note": "[Ga's share of the crystal] + 2 HBr → GaFBr₂ + 2 HF.", "r²SCAN+rVV10": 1.84, "HSE06-D3(BJ)": 1.3, "rev-vdW-DF2": 1.16, "RPBE": 0.09, "ωB97M-V": 1.66}], "agreement": {"margin": 0.03, "all methods but RPBE": {"on_each_member's_sign": {"agree": 2, "disagree": 0}, "on_each_pair's_order": {"agree": 1, "disagree": 0}}, "all methods": {"on_each_member's_sign": {"agree": 2, "disagree": 0}, "on_each_pair's_order": {"agree": 1, "disagree": 0}}, "HSE06-D3(BJ) against r²SCAN+rVV10": {"on_each_member's_sign": {"agree": 2, "disagree": 0}, "on_each_pair's_order": {"agree": 1, "disagree": 0}, "mean_difference": -0.5, "mean_absolute_difference_as_percent_of_the_mean_size": 17.5, "mean_absolute_difference_in_changes_between_members_as_percent_of_their_mean_size": 3.9}, "rev-vdW-DF2 against r²SCAN+rVV10": {"on_each_member's_sign": {"agree": 2, "disagree": 0}, "on_each_pair's_order": {"agree": 1, "disagree": 0}, "mean_difference": -0.615, "mean_absolute_difference_as_percent_of_the_mean_size": 21.5, "mean_absolute_difference_in_changes_between_members_as_percent_of_their_mean_size": 6.4}, "ωB97M-V against r²SCAN+rVV10": {"on_each_member's_sign": {"agree": 2, "disagree": 0}, "on_each_pair's_order": {"agree": 1, "disagree": 0}, "mean_difference": -0.18, "mean_absolute_difference_as_percent_of_the_mean_size": 6.3, "mean_absolute_difference_in_changes_between_members_as_percent_of_their_mean_size": 0.0}, "RPBE against r²SCAN+rVV10": {"on_each_member's_sign": {"agree": 2, "disagree": 0}, "on_each_pair's_order": {"agree": 1, "disagree": 0}, "mean_difference": -1.71, "mean_absolute_difference_as_percent_of_the_mean_size": 59.9, "mean_absolute_difference_in_changes_between_members_as_percent_of_their_mean_size": 3.9}}}, {"quantity": "the energy to take up the last ligand from another reagent, in eV", "methods_and_checks": ["A model of a step in thermal atomic layer etching. Materials and reagents are varied systematically, so this pair needn't be a known or workable etch. Each value is the energy of its equation's right side less the left, so a large positive one is a very unfavourable step. What isn't in square brackets is a gas. Each gas is the one written molecule, though some would condense or form dimers, as those of Al and Ga do strongly. Plane-wave PAW DFT, with no zero-point terms. Learned potentials proposed the structures, r²SCAN+rVV10 converged them, and any other method is a single point on those. RPBE has no dispersion term, so can put a state that dispersion binds, as it does a large adsorbed molecule, far too high. This sort missed our check against the temperatures at which chlorosilanes and TiCl₄ begin to etch fluoride powders, which tests only an order. Over 17 cases, the energy of an atom's whole removal from one flat face in r²SCAN+rVV10 put 28 of 38 like pairs (74%) in the measured order, where the mark was 75% and chance gives 50%. Those cases rest on seven slabs, and no other ligand or sort of surface was tested. With two or more ligands on the atom, one search alone can miss a far lower form. "], "members": [{"member": "AlF₃", "note": "[Al with 1 Br] + SiBr₄ → [Al with 2 Br] + SiFBr₃. With 1 Br, 1 of the surface's own F has gone to a new site, and that state's energy includes this, on which the methods can differ much. By a learned potential, the surface with 2 Br on its Al atom and 2 F fewer is metastable by about 1.0 eV.", "r²SCAN+rVV10": 0.03, "HSE06-D3(BJ)": 0.06, "rev-vdW-DF2": 0.13, "RPBE": 0.45, "ωB97M-V": -0.01}, {"member": "GaF₃", "note": "[Ga with 1 Br] + SiBr₄ → [Ga with 2 Br] + SiFBr₃. By a learned potential, the surface with 2 Br on its Ga atom and 2 F fewer is metastable by about 0.8 eV.", "r²SCAN+rVV10": -0.39, "HSE06-D3(BJ)": -0.29, "rev-vdW-DF2": -0.34, "RPBE": 0.1, "ωB97M-V": -0.37}], "agreement": {"margin": 0.03, "all methods but RPBE": {"on_each_member's_sign": {"agree": 1, "disagree": 0, "too_close_to_tell": 1}, "on_each_pair's_order": {"agree": 1, "disagree": 0}}, "all methods": {"on_each_member's_sign": {"agree": 0, "disagree": 1, "too_close_to_tell": 1}, "on_each_pair's_order": {"agree": 1, "disagree": 0}}, "HSE06-D3(BJ) against r²SCAN+rVV10": {"on_each_member's_sign": {"agree": 1, "disagree": 0, "too_close_to_tell": 1}, "on_each_pair's_order": {"agree": 1, "disagree": 0}, "mean_difference": 0.065, "mean_absolute_difference_as_percent_of_the_mean_size": 31.0, "mean_absolute_difference_in_changes_between_members_as_percent_of_their_mean_size": 16.7}, "rev-vdW-DF2 against r²SCAN+rVV10": {"on_each_member's_sign": {"agree": 1, "disagree": 0, "too_close_to_tell": 1}, "on_each_pair's_order": {"agree": 1, "disagree": 0}, "mean_difference": 0.075, "mean_absolute_difference_as_percent_of_the_mean_size": 35.7, "mean_absolute_difference_in_changes_between_members_as_percent_of_their_mean_size": 11.9}, "ωB97M-V against r²SCAN+rVV10": {"on_each_member's_sign": {"agree": 1, "disagree": 0, "too_close_to_tell": 1}, "on_each_pair's_order": {"agree": 1, "disagree": 0}, "mean_difference": -0.01, "mean_absolute_difference_as_percent_of_the_mean_size": 14.3, "mean_absolute_difference_in_changes_between_members_as_percent_of_their_mean_size": 14.3}, "RPBE against r²SCAN+rVV10": {"on_each_member's_sign": {"agree": 0, "disagree": 1, "too_close_to_tell": 1}, "on_each_pair's_order": {"agree": 1, "disagree": 0}, "mean_difference": 0.455, "mean_absolute_difference_as_percent_of_the_mean_size": 216.7, "mean_absolute_difference_in_changes_between_members_as_percent_of_their_mean_size": 16.7}}}, {"quantity": "the energy of the whole removal from this site by that reagent, in eV", "methods_and_checks": ["A model of a step in thermal atomic layer etching. Materials and reagents are varied systematically, so this pair needn't be a known or workable etch. Each value is the energy of its equation's right side less the left, so a large positive one is a very unfavourable step. What isn't in square brackets is a gas. Each gas is the one written molecule, though some would condense or form dimers, as those of Al and Ga do strongly. Plane-wave PAW DFT, with no zero-point terms. Learned potentials proposed the structures, r²SCAN+rVV10 converged them, and any other method is a single point on those. RPBE has no dispersion term, so can put a state that dispersion binds, as it does a large adsorbed molecule, far too high. This sort missed our check against the temperatures at which chlorosilanes and TiCl₄ begin to etch fluoride powders, which tests only an order. Over 17 cases, the energy of an atom's whole removal from one flat face in r²SCAN+rVV10 put 28 of 38 like pairs (74%) in the measured order, where the mark was 75% and chance gives 50%. Those cases rest on seven slabs, and no other ligand or sort of surface was tested. With two or more ligands on the atom, one search alone can miss a far lower form. "], "members": [{"member": "AlF₃", "note": "[surface] + 2 SiBr₄ → [vacancy] + AlFBr₂ + 2 SiFBr₃. In r²SCAN+rVV10 the vacancy can heal by 0.7 eV.", "r²SCAN+rVV10": 5.04, "HSE06-D3(BJ)": 4.69, "rev-vdW-DF2": 4.29, "RPBE": 2.71, "ωB97M-V": 4.83}, {"member": "GaF₃", "note": "[surface] + 2 SiBr₄ → [vacancy] + GaFBr₂ + 2 SiFBr₃. In r²SCAN+rVV10 the vacancy can heal by 1.1 eV.", "r²SCAN+rVV10": 2.57, "HSE06-D3(BJ)": 2.19, "rev-vdW-DF2": 1.71, "RPBE": 0.32, "ωB97M-V": 2.38}], "agreement": {"margin": 0.03, "all methods but RPBE": {"on_each_member's_sign": {"agree": 2, "disagree": 0}, "on_each_pair's_order": {"agree": 1, "disagree": 0}}, "all methods": {"on_each_member's_sign": {"agree": 2, "disagree": 0}, "on_each_pair's_order": {"agree": 1, "disagree": 0}}, "HSE06-D3(BJ) against r²SCAN+rVV10": {"on_each_member's_sign": {"agree": 2, "disagree": 0}, "on_each_pair's_order": {"agree": 1, "disagree": 0}, "mean_difference": -0.365, "mean_absolute_difference_as_percent_of_the_mean_size": 9.6, "mean_absolute_difference_in_changes_between_members_as_percent_of_their_mean_size": 1.2}, "rev-vdW-DF2 against r²SCAN+rVV10": {"on_each_member's_sign": {"agree": 2, "disagree": 0}, "on_each_pair's_order": {"agree": 1, "disagree": 0}, "mean_difference": -0.805, "mean_absolute_difference_as_percent_of_the_mean_size": 21.2, "mean_absolute_difference_in_changes_between_members_as_percent_of_their_mean_size": 4.5}, "ωB97M-V against r²SCAN+rVV10": {"on_each_member's_sign": {"agree": 2, "disagree": 0}, "on_each_pair's_order": {"agree": 1, "disagree": 0}, "mean_difference": -0.2, "mean_absolute_difference_as_percent_of_the_mean_size": 5.3, "mean_absolute_difference_in_changes_between_members_as_percent_of_their_mean_size": 0.8}, "RPBE against r²SCAN+rVV10": {"on_each_member's_sign": {"agree": 2, "disagree": 0}, "on_each_pair's_order": {"agree": 1, "disagree": 0}, "mean_difference": -2.29, "mean_absolute_difference_as_percent_of_the_mean_size": 60.2, "mean_absolute_difference_in_changes_between_members_as_percent_of_their_mean_size": 3.2}}}]}